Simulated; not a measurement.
{"formula": "VPd6In", "space_group": "P4/mmm", "property": "magnetic ground state among collinear orders", "method": {"name": "r²SCAN", "program": "dft", "known_error": "On metals of V to Ni other than oxides and halides in our tests, it told rightly whether a magnet has a net moment or is an antiferromagnet in 82 of 96, made strong magnets' net moments 14% too large on average, and gave moments to 13 of 22 that have no magnetic order. Its competing phases and elements may have used any of our builds. Put on one zero, their energies agreed within 0.13 meV per atom in nine of ten, but about one magnetic run in fifty ended in another state."}, "notes": ["The moments are spins alone, and a site's is that within a sphere whose radius is about 0.4 of its atom's shortest bond.", "Plain r²SCAN's moments in the antiferromagnetic metals that we tested were about right where the measured ones are large, but 1 to 2 μB too high where those are about 2 μB or less. Plain r²SCAN also gives moments, small or large, to many metals that have no magnetic order."], "caution": "Some of these results are doubtful; see the notes after them.", "structure": {"cell": {"a": 3.926, "c": 7.909}, "sites": [["V", "1a", 0, 0, 0], ["Pd", "1c", 0.5, 0.5, 0], ["Pd", "1d", 0.5, 0.5, 0.5], ["Pd", "4i", 0, 0.5, 0.2381], ["In", "1b", 0, 0, 0.5]], "relaxed_in": "r²SCAN", "starting_structure": "a calculated one from the Alexandria database"}, "values": {"magnetic_order": "antiferromagnetic", "kind_of_order_is_decided_in_this_method": true, "net_moment_μB_per_formula_unit": 0.0, "site_moments_μB": {"V": [1.59, -1.59]}, "list_of_orders": [{"order": "the ground state's order (spins opposed in all of the V–V pairs at 3.93 Å and all at 7.89 Å)", "energy_meV_per_magnetic_atom": -52}, {"order": "spins opposed in all of the V–V pairs at 3.93 Å and none at 7.89 Å", "energy_meV_per_magnetic_atom": -20}, {"order": "spins opposed in none of the V–V pairs at 3.93 Å and all at 7.89 Å", "energy_meV_per_magnetic_atom": -5.3}, {"order": "parallel spins", "energy_meV_per_magnetic_atom": 0}]}, "ground_state": {"method": "r²SCAN", "program": "dft", "energy_above_hull_meV_per_atom": 0}, "notes_on_the_results": {"notes": ["By their coarse meshes of k-points, the list's energies can be several meV off.", "Spins are opposed in all of the V–V pairs at 3.93 Å and in none at 5.55 Å. The spins form alternating (111) layers, 2.6 Å apart.", "This is the lowest state found from seven collinear starts. The list's distances and energies, per V, are from rougher runs with fewer k-points, on the structure relaxed from parallel spins. With the two compared states relaxed and with the full k-points, this state lies 39 meV per V below parallel spins. The list leaves out further states, from +37 up."]}}